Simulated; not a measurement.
{"material": "amorphous ZnSnO₃", "defect": "holes trapped by the film itself, singly and as a closed-shell pair", "method": "These results are calculated by density functional theory, in the hybrid HSE06 unless a key names another functional. The film is modelled by 6 periodic cells, with no surface, which were chosen from 8 for a low energy and a wide gap. First the learned potential PET-MAD-S 1.6 quenched them from the melt at about 60 K/ps, with springs to keep hot anions from pairing. r²SCAN then aged each by keeping whichever of over 100 local disturbances lowered it, and r²SCAN+rVV10 relaxed it to zero stress. Plain r²SCAN then relaxed its atoms once more. Each site is one cell, with the deepest trap that was found in it at each charge. A pair can lie elsewhere than a single carrier, or switch several bonds, so U needn't be one trap's. Our plane-wave PAW DFT code relaxed each charge at fixed volume and spin, first in r²SCAN (500 eV) from distorted starts and from the neighbouring charges' structures, and then in HSE06 (450 eV) from the best of those, at the k-point (¼, ¼, ¼), with Γ too for the band edges. Spin–orbit coupling and zero-point motion are left out. Charged cells have Kumagai and Oba's correction, and vertical levels that of Gake et al., both in our own code, with the film's dielectric constants from perturbation theory in r²SCAN, at Γ in one to three of its cells. A carrier that is trapped away from the defect gets a point charge of its own, even in a neutral cell. Where such a neutral has one pair and no spin, the defect's point charge is shifted by the dipole of the ions' moves. With a distant carrier the correction is rough, and can be off by more than the error stated below.", "known_error": "In our tests, mostly on vacancies, H and main-group guests in oxides and nitrides, a site's thermodynamic level in HSE06 moved by 0.05 eV in VASP at the same structures (root mean square), by 0.2 in a cell four times as large, and by 0.2 with 60% more starts, which moved a mean of six sites by 0.1. Most hardly moved, and a few by 1 eV or more. Those starts moved HSE06's vertical levels by 0.4 eV, and formation energies in both HSE06 and r²SCAN by 0.2, apart from two sites in Si₃N₄. Where we compared them, HSE06's gaps of such cells lay from about 1.5 eV under measured ones (SiO₂ and AlN) to about 1 over (Nb₂O₅), so whether a level near an edge is in a real film's gap isn't settled.", "check_against_measurements": "In HSE06, eleven vertical levels in amorphous oxides were 0.9 eV from measured absorption, photoemission and detrapping energies (root mean square), which misses our bar of 0.6, though an absorption also has the attraction that these leave out. The error in a change was 1.2 eV, against 2.1 for predicting none. HSE06's thermodynamic levels in two silicate glasses failed against redox potentials in melts: under 80% of pairs were in order, and changes were worse than predicting none. A melt compensates each charge and these cells don't, and the errors follow the defect's charge, by about 1 eV for each unit.", "definitions": "A level is the Fermi level at which two relaxed charges are equal in energy, whatever barrier lies between them. A vertical level keeps the atoms of its first charge, and has no attraction between electron and hole. Each method's edges are its own highest filled and lowest empty levels of the same cell with nothing added. They can be tail states, and they and the film's own traps can lie on the miscoordinated atoms that a fast quench leaves. U is the level at which a charge gains an electron less that at which it loses one. A carrier counts as spread if under about half of it lies in a sphere of 15 atoms' volume. So small a cell can't hold a shallow, hydrogen-like state. A state with no unpaired electron is spin-restricted. Some vertical levels' final states were also tried with two unpaired electrons, of parallel or opposed spins, and the lowest that is on or beside the defect counts. Each method has its own state of each charge, which is the lowest that it found before any correction, except that one with a spread carrier has to be 0.7 eV lower to count. Charges that weren't tried can be lower, as the film itself can trap further carriers. A bond is any contact within 0.45 Å of the covalent radii's sum that no third atom bridges at over 80°. But two cations, or two anions, that have two N or O neighbours in common count as bonded only if they share a filled orbital near the gap. An atom's spin or share is that in its Voronoi cell. Where a state lists contacts between the film's cations, two that have an N or O neighbour in common appear only if they share a filled orbital near the gap. A real bond can be missing from that list.", "charges_tried": ["+2", "+1", "0"], "site": "2 of 6", "the_host_cells_atoms_by_number_of_bonds_in_r2scan": {"O": {"3": 45, "4": 18}, "Sn": {"5": 6, "6": 15}, "Zn": {"3": 1, "4": 16, "5": 4}}, "structure_before_relaxing_made_from_the_r2scan_host": {"lattice_angstrom": [[10.832, 0.157, 0.045], [0.161, 10.828, 0.126], [0.05, 0.124, 10.786]], "positions_angstrom": {"O1": [7.28, -0.57, 0.47], "O2": [10.28, 3.53, 4.04], "O3": [2.62, 6.85, 2.33], "O4": [10.74, 2.54, 8.62], "O5": [5.34, 1.03, 0.39], "O6": [4.28, 2.23, 5.21], "O7": [0.46, 10.65, 7.97], "O8": [9.92, 6.3, 5.51], "O9": [4.39, 8.04, 4.31], "O10": [1.92, 6.47, 4.87], "O11": [2.83, 9.47, 8.55], "O12": [0.17, 2.83, 1.3], "O13": [7.66, 4.17, 1.11], "O14": [9.12, 6.74, 0.62], "O15": [7.57, 5.59, 3.53], "O16": [1.75, 1.35, 4.8], "O17": [0.41, 8.41, 3.28], "O18": [4.75, 5.29, 4.32], "O19": [4.87, 3.87, 10.19], "O20": [6.71, 4.65, 6.32], "O21": [9.94, 0.94, 10.78], "O22": [2.7, 4.18, 1.03], "O23": [7.06, 5.13, 9.09], "O24": [1.08, 6.51, 10.76], "O25": [10.76, 5.83, 2.49], "O26": [5.93, 1.9, 8.03], "O27": [9.7, 0.95, 5.51], "O28": [4.84, 3.27, 2.33], "O29": [9.82, 4.44, -0.44], "O30": [8.26, 7.7, 7.91], "O31": [2.02, 3.95, 3.64], "O32": [3.64, 6.99, 9.78], "O33": [3.99, 10.4, 5.9], "O34": [1.18, 4.23, 6.24], "O35": [2.93, 9.92, 3.08], "O36": [1.48, 7.09, 7.54], "O37": [-1.18, 8.91, 6.09], "O38": [4.21, 9.32, 0.66], "O39": [2.71, 1.56, 2.23], "O40": [9.89, 5.79, 8.17], "O41": [9.67, 9.1, 1.05], "O42": [6.54, 8.41, 2.37], "O43": [10.62, 8.41, 9.11], "O44": [4.95, 7.73, 7.36], "O45": [5.39, 0.21, 3.29], "O46": [6.78, 7.31, 10.35], "O47": [8.55, 10.86, 8.56], "O48": [5.07, 6.04, 1.7], "O49": [1.81, 4.07, 9.32], "O50": [3.94, 4.8, 7.3], "O51": [1.45, 9.39, 5.44], "O52": [8.63, 10.2, 3.62], "O53": [1.51, 9.02, 11.17], "O54": [6.7, 10.35, 6.12], "O55": [0.16, 11.2, 2.95], "O56": [2.75, 1.19, 10.45], "O57": [2.77, 1.43, 7.46], "O58": [6.71, 7.42, 5.26], "O59": [8.24, 1.8, 1.86], "O60": [7.07, 2.43, 4.32], "O61": [7.81, 2.42, 9.65], "O62": [5.51, -0.72, 8.87], "O63": [8.64, 2.92, 6.92], "Sn64": [5.4, 8.87, 5.83], "Sn65": [10.45, 10.08, 4.61], "Sn66": [9.1, 2.76, 0.29], "Sn67": [3.53, 0.73, 3.95], "Sn68": [3.55, 4.93, 2.71], "Sn69": [5.7, 10.12, 1.67], "Sn70": [0.89, 2.21, 3.1], "Sn71": [9.3, 10.88, 1.84], "Sn72": [7.09, 3.52, 8.0], "Sn73": [5.95, 6.79, 3.45], "Sn74": [2.37, 8.17, 3.92], "Sn75": [1.81, 7.9, 9.37], "Sn76": [9.7, 1.3, 7.5], "Sn77": [2.15, 10.49, 6.96], "Sn78": [0.85, 4.44, 0.28], "Sn79": [6.75, 0.69, 9.56], "Sn80": [0.47, 5.12, 4.43], "Sn81": [0.2, 7.51, 1.44], "Sn82": [3.96, 2.6, 11.47], "Sn83": [10.29, 7.51, 7.21], "Sn84": [8.54, 6.44, 9.51], "Zn85": [8.84, 2.72, 4.95], "Zn86": [5.46, 8.07, 9.18], "Zn87": [2.52, 2.88, 5.98], "Zn88": [5.37, 5.97, 6.77], "Zn89": [6.1, 5.05, 0.19], "Zn90": [3.61, 4.97, 9.21], "Zn91": [3.83, 7.4, 0.88], "Zn92": [5.63, 3.63, 4.93], "Zn93": [4.76, 1.12, 6.81], "Zn94": [10.32, 10.14, 9.84], "Zn95": [1.72, 2.03, 9.06], "Zn96": [7.82, 8.21, 0.88], "Zn97": [8.82, 5.42, 2.09], "Zn98": [2.51, 5.79, 6.59], "Zn99": [2.32, 10.43, 1.28], "Zn100": [7.88, -1.35, 7.1], "Zn101": [8.05, 5.95, 5.42], "Zn102": [3.93, 10.55, 9.74], "Zn103": [11.06, 4.34, 8.01], "Zn104": [6.79, 3.03, 2.44], "Zn105": [7.26, 11.3, 4.49]}}, "gap_in_hse06_ev": 2.52, "gap_in_r2scan_ev": 1.28, "levels": [{"charges": "+2/+1", "above_valence_edge_in_hse06_ev": 1.43, "below_conduction_edge_in_hse06_ev": 1.08, "above_valence_edge_in_r2scan_ev": 0.2}, {"charges": "+1/0", "above_valence_edge_in_hse06_ev": 1.01, "below_conduction_edge_in_hse06_ev": 1.5, "above_valence_edge_in_r2scan_ev": 0.19}, {"charges": "+2/0", "above_valence_edge_in_hse06_ev": 1.22, "below_conduction_edge_in_hse06_ev": 1.29, "above_valence_edge_in_r2scan_ev": 0.19}], "vertical_levels": [{"from_charge": "+1", "to_charge": "+2", "above_valence_edge_in_hse06_ev": -0.44, "below_conduction_edge_in_hse06_ev": 2.96, "notes_on_hse06": ["Here it lies within the valence band."]}, {"from_charge": "+1", "to_charge": "0", "above_valence_edge_in_hse06_ev": 2.51, "below_conduction_edge_in_hse06_ev": 0.0}], "u_by_charge_in_hse06_ev": {"+1": -0.42}, "states_in_hse06": [{"charge": "+2", "unpaired_electrons": 0, "carriers": "bound", "lowest_of_the_charges_tried_at_fermi_levels": "below 1.22 eV", "correction_included_in_hse06_ev": 0.37, "new_bonds_between_anions": ["O13–O15 at 1.48 Å"], "trapped_pairs": [{"what": "two holes, in a new bond", "mainly_on": [{"atom": "O13", "bonds": "O at 1.48, Zn at 1.99, Zn at 2.03, Zn at 2.14 Å"}, {"atom": "O15", "bonds": "O at 1.48, Sn at 2.08, Zn at 2.10 Å"}]}], "other_minima": [{"uncorrected_energy_over_this_in_hse06_ev": 0.48, "unpaired_electrons": 0}], "unpaired_electrons_tried_in_either_method": [0], "starts": {"HSE06": 2, "r²SCAN": 12}, "largest_force_ev_per_angstrom": 0.012, "relaxed_positions_of_atoms_that_moved_over_0.15_angstrom": {"O3": [2.32, 7.24, 2.21], "O4": [10.59, 2.58, 8.88], "O7": [0.57, 10.85, 8.09], "O12": [0.43, 2.7, 1.18], "O13": [7.21, 4.72, 1.74], "O14": [9.04, 6.84, 0.41], "O15": [7.42, 5.58, 2.92], "O17": [0.32, 8.44, 3.43], "O21": [10.11, 0.72, 10.84], "O23": [7.16, 5.0, 9.29], "O29": [9.74, 4.45, -0.02], "O30": [8.16, 7.54, 7.66], "O41": [9.68, 9.03, 1.26], "O43": [10.61, 8.41, 8.96], "O44": [4.99, 7.6, 7.24], "O46": [6.64, 7.32, 10.27], "O48": [4.78, 6.1, 1.8], "O50": [3.79, 4.66, 7.24], "O53": [1.44, 9.15, 11.0], "O58": [6.75, 7.41, 5.06], "O59": [8.4, 1.96, 1.61], "Sn66": [9.54, 2.5, -0.01], "Sn68": [3.66, 4.7, 2.8], "Sn78": [0.9, 4.53, 0.39], "Sn81": [0.38, 7.63, 1.53], "Sn84": [8.41, 6.52, 9.41], "Zn86": [5.31, 8.09, 9.09], "Zn88": [5.15, 5.82, 6.58], "Zn89": [5.9, 5.3, 0.15], "Zn91": [3.67, 7.48, 0.86], "Zn92": [5.79, 3.55, 4.97], "Zn94": [10.6, 10.04, 9.9], "Zn97": [9.09, 5.37, 1.67], "Zn101": [7.97, 6.23, 6.0], "Zn104": [6.85, 2.82, 2.36]}}, {"charge": "+1", "unpaired_electrons": 1, "carriers": "bound", "correction_included_in_hse06_ev": 0.09, "atoms_with_most_spin": [{"atom": "O13", "spin": 0.82, "bonds": "Zn at 1.97, Zn at 2.00, Zn at 2.01 Å"}, {"atom": "O15", "spin": 0.14, "bonds": "Zn at 1.98, Zn at 2.01, Sn at 2.02 Å"}], "other_minima": [{"uncorrected_energy_over_this_in_hse06_ev": 0.05, "unpaired_electrons": 1}, {"uncorrected_energy_over_this_in_hse06_ev": 0.43, "unpaired_electrons": 1}, {"uncorrected_energy_over_this_in_hse06_ev": 1.45, "unpaired_electrons": 1, "carriers": "some spread over the cell"}], "unpaired_electrons_tried_in_either_method": [1], "starts": {"HSE06": 7, "r²SCAN": 10}, "largest_force_ev_per_angstrom": 0.027, "relaxed_positions_of_atoms_that_moved_over_0.15_angstrom": {"O3": [2.35, 7.18, 2.22], "O4": [10.59, 2.6, 8.89], "O7": [0.59, 10.88, 8.09], "O12": [0.42, 2.68, 1.2], "O13": [7.24, 4.45, 1.26], "O14": [9.0, 6.81, 0.46], "O15": [7.6, 5.69, 3.33], "O17": [0.35, 8.41, 3.43], "O21": [10.09, 0.73, 10.83], "O29": [9.7, 4.46, 0.03], "O36": [1.4, 6.91, 7.52], "O40": [9.78, 5.74, 8.28], "O41": [9.69, 9.02, 1.26], "O43": [10.67, 8.45, 8.96], "O46": [6.59, 7.31, 10.34], "O48": [4.84, 6.11, 1.79], "O49": [1.7, 4.11, 9.42], "O53": [1.45, 9.14, 11.03], "O59": [8.4, 1.92, 1.62], "Sn66": [9.52, 2.52, 0.01], "Sn68": [3.64, 4.75, 2.79], "Sn78": [0.83, 4.55, 0.46], "Sn81": [0.39, 7.6, 1.54], "Sn84": [8.35, 6.49, 9.47], "Zn89": [5.83, 5.27, 0.1], "Zn94": [10.64, 10.05, 9.92], "Zn97": [8.89, 5.43, 1.85], "Zn104": [6.83, 2.85, 2.33]}}, {"charge": "0", "unpaired_electrons": 0, "lowest_of_the_charges_tried_at_fermi_levels": "above 1.22 eV", "unpaired_electrons_tried_in_either_method": [0], "starts": {"HSE06": 2, "r²SCAN": 3}, "largest_force_ev_per_angstrom": 0.022}]}